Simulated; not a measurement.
{"formula": "CaZr4N6", "space_group": "Cmcm", "property": "refractive index and optical absorption", "method": {"name": "r²SCAN by independent particles, moved to HSE06's gap, without excitons, local fields, phonons or spin–orbit coupling", "program": "dft", "known_error": "In our tests on 54 crystals with direct gaps over 1.2 eV, it missed the refractive index measured below the gap by 3% on average, while Abbe numbers were about a quarter too high, and absorption near the edge was often only half the measured."}, "notes": ["The onsets share the error of HSE06's gap. In our tests on 150 semiconductors to which it gave 1 to 4 eV, HSE06 missed the measured gap by 0.3 eV on average, and was up to about 1 eV too narrow in ionic ones.", "Coordinates of k are in the reciprocal axes of the conventional cell."], "caution": "Some of these results are doubtful; see the notes after them.", "values": {"refractive_index_at_long_wavelengths": 2.9, "electronic_permittivity": 8.43, "refractive_index_at_589_nm": 3.26, "refractive_index_at_589_nm_by_polarisation": {"along a": 3.43, "along b": 3.34, "along c": 3.01}, "birefringence_at_long_wavelengths": 0.233, "birefringence_at_589_nm": 0.425, "abbe_number": null, "onset_of_direct_absorption_at_1_per_μm_eV": 1.7, "onset_above_band_gap_eV": 0.18, "onset_of_direct_absorption_at_10_per_μm_eV": 2.38, "direct_absorption_at_589_nm_per_μm": 5.5, "efficiency_of_an_ideal_solar_cell_0.5_μm_thick_by_direct_absorption_percent": 25.6}, "structure": {"cell": {"a": 3.218, "b": 10.722, "c": 16.601}, "sites": [["Ca", "4c", 0, 0.154, 0.25], ["Zr", "8f", 0, 0.1022, 0.6411], ["Zr", "8f", 0, 0.3679, 0.5486], ["N", "4a", 0, 0, 0], ["N", "4c", 0, 0.8141, 0.25], ["N", "8f", 0, 0.2657, 0.0795], ["N", "8f", 0, 0.4726, 0.6546]], "relaxed_in": "r²SCAN", "starting_structure": "a calculated one from the Alexandria database"}, "ground_state": {"method": "r²SCAN", "program": "dft", "energy_above_hull_meV_per_atom": 0, "magnetic_order": "none"}, "notes_on_the_results": {"notes": ["Every transition is moved up by 0.51 eV, which makes the least direct gap 1.56 eV, as in HSE06. The band gap in HSE06 is 1.52 eV, and without phonons nothing is absorbed between the two.", "The transition across r²SCAN's least direct gap, at the zone-boundary point k = (0, 1, 0), is weak: its Kane energy 2|p|²/m is 0.22 eV, as a mean over polarisations (0.67 along a, 0.00 along b and 0.00 along c). The first transition at that point whose mean Kane energy is 1 eV or more lies 1.09 eV higher.", "Some polarisation reaches 1 per μm at 1.59 eV, and at 2.11 eV all of them do, a spread of 0.52 eV. By axis, it is first reached at 1.59 eV along a, 1.85 eV along b and 2.11 eV along c.", "Up to 9 eV, the mean ε₂, smoothed, has peaks of 4.3 at 2.7 eV, 8.5 at 4.2 eV and 9.0 at 5.6 eV.", "Light of 589 nm lies above the direct gap, so the index there is the real part of a complex one, which we haven't tested and which can change fast with the wavelength. The mean index rises by 0.0338 from 656 to 486 nm, for an Abbe number of 66.8, which doesn't count, since the crystal absorbs at or near those wavelengths.", "Sunlight (AM1.5G) offers 28.3 mA/cm² above the band gap of 1.52 eV, of which a film 500 nm thick on a mirror, with no reflection at its front, absorbs 22.9. With only the radiative loss of a perfect absorber with that gap, a film's efficiency would be 25.6%.", "The remaining notes are on the crystal's structure and ground state.", "At its size, the gap in r²SCAN is typically 20 to 40% too narrow, by our tests, and can be under half the real one."]}, "run_times": {"this_property": ["HSE06 single point with band energies (22 atoms, 54 k-points, bands at 4 k-points): 58 s on 16 vCPUs (AMD EPYC).", "r²SCAN single point with independent-particle optics, 2 runs (22 atoms, 54 k-points): 31 s (1 k-point for the optics, 79 empty bands) and 10 min (113 empty bands) on 4 vCPUs (AMD EPYC).", "Together these used 59 vCPU-minutes."]}}